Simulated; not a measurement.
{"formula": "ScPdAu", "space_group": "Cmcm", "property": "relaxed structure and formation energy", "method": {"name": "r²SCAN", "program": "our DFT code", "known_error": "On alloys and other crystals with few anions or none in our tests, it missed measured formation enthalpies by 0.05 eV per atom and volumes by 1.5% on average. Its competing phases and elements may have used any of our builds. Put on one zero, their energies agreed within 0.13 meV per atom in nine of ten, but about one magnetic run in fifty ended in another state."}, "notes": ["The values with spin–orbit coupling rest on a further run, with no atom moved. All the others leave it out. In our tests on six compounds, our DFT code and VASP differed by 0.01 eV per atom on average in the coupling's effect on the formation energy.", "The hull is built from a list of measured and predicted phases of these elements, in the same method. Most of those were relaxed by a learned potential and then loosely by DFT, which in a few left the potential's cell as it was.", "In our tests the cohesive energies of 22 transition metals missed by 0.4 eV per atom on average, and a compound carries its elements' errors in proportion.", "The states at the Fermi level are averaged over about 0.1 eV.", "The formation energy is relative to hcp Sc (ferromagnetic in r²SCAN, unlike the real metal; the moments lower that metal by about 40 meV per Sc atom), fcc Pd (ferromagnetic in r²SCAN, unlike the real metal; the moments lower that metal by about 10 meV per Pd atom) and fcc Au.", "Our list of phases has no other structure of this formula, so none was compared."], "values": {"formation_energy_eV_per_atom": -0.808, "energy_above_hull_meV_per_atom": 85, "cohesive_energy_eV_per_atom": 4.66, "band_gap_eV": 0.0, "states_at_fermi_level_per_eV_per_atom": 0.55, "unenhanced_sommerfeld_coefficient_mJ_per_K2_per_mol_of_atoms": 1.29, "density_g_per_cm3": 10.86, "volume_Å3_per_atom": 17.76, "magnetic_order": "none", "formation_energy_with_spin_orbit_eV_per_atom": -0.828, "band_gap_with_spin_orbit_eV": 0.0, "states_at_fermi_level_with_spin_orbit_per_eV_per_atom": 0.54, "dimensions_of_bonding": 3, "is_polar": false, "nearest_neighbours_Å": {"Sc–Au": 2.72, "Pd–Pd": 2.78}, "neighbours": {"Sc": "5 Au (2 at 2.72, 1 at 2.73 and 2 at 2.82 Å) and 6 Pd (2 at 2.98 and 4 at 3.10 Å)", "Pd": "2 Pd at 2.78 Å, 6 Au (4 at 2.88 and 2 at 3.43 Å) and 6 Sc (2 at 2.98 and 4 at 3.10 Å)", "Au": "5 Sc (2 at 2.72, 1 at 2.73 and 2 at 2.82 Å) and 6 Pd (4 at 2.88 and 2 at 3.43 Å)"}, "shortest_distances_of_other_pairs_Å": {"Au–Au": 3.56, "Sc–Sc": 3.72}, "lowest_mixture_of_other_formulas": [{"formula": "ScAu2", "space_group": "I4/mmm", "share_of_atoms": 0.467, "formation_energy_eV_per_atom": -0.874, "structure_is_from": "the Materials Project"}, {"formula": "Sc3Pd5", "space_group": "Cmcm", "share_of_atoms": 0.356, "formation_energy_eV_per_atom": -0.917, "structure_is_from": "OQMD"}, {"formula": "Sc2Pd5Au", "space_group": "Pbam", "share_of_atoms": 0.178, "formation_energy_eV_per_atom": -0.895, "structure_is_from": "OQMD"}], "energy_above_that_mixture_meV_per_atom": 85}, "structure": {"cell": {"a": 4.518, "b": 8.497, "c": 5.553}, "sites": [["Sc", "4c", 0, 0.31, 0.25], ["Pd", "4a", 0, 0, 0], ["Au", "4c", 0, 0.631, 0.25]], "relaxed_in": "r²SCAN", "before_relaxation": {"source": "a calculated one from the Alexandria database", "space_group": "Cmcm", "cell": {"a": 4.532, "b": 8.58, "c": 5.605}, "sites": [["Sc", "4c", 0, 0.3121, 0.25], ["Pd", "4a", 0, 0, 0], ["Au", "4c", 0, 0.6325, 0.25]]}}, "notes_on_the_results": {"notes": ["DFT reaches this structure both by itself and after a learned potential has taken the relaxation's first steps. No distortion of lower symmetry was looked for, except any that an order of spins or orbitals brings, so the crystal may be unstable against one.", "No lower state came from starting with parallel or opposed spins."]}, "run_times": {"relaxation_and_ground_state": ["The learned potential PET-MAD, first guess at the structure, which DFT may not use (6 atoms): 19 s on 4 vCPUs (AMD EPYC).", "Our DFT code, r²SCAN single point, 10 runs: from 12 s (6 atoms, 384 k-points, spin-polarised, light settings) to 36 s (12 atoms, 192 k-points, spin-polarised, light settings) on 4 vCPUs (Intel Xeon), summing to 3.5 min.", "Our DFT code, r²SCAN single point, 2 runs (12 atoms, 192 k-points, spin-polarised, light settings): 16 to 17 s each on 16 vCPUs (Intel Xeon).", "Our DFT code, r²SCAN relaxation, 2 runs (6 atoms): 13 s (144 k-points, 4 steps) and 35 s (384 k-points, 8 steps) on 4 vCPUs (Intel Xeon).", "Our DFT code, r²SCAN relaxation (6 atoms, 864 k-points, 6 steps): 16 s on 16 vCPUs (Intel Xeon).", "Our DFT code, r²SCAN single point with band energies (6 atoms, 480 k-points, bands at 332 k-points): 7 s on 16 vCPUs (Intel Xeon).", "Our DFT code, r²SCAN single point with density of states (6 atoms, 256 k-points, 2,048-point k-mesh for the density of states): 23 s on 4 vCPUs (Intel Xeon).", "Our DFT code, r²SCAN+SOC single point with density of states (6 atoms, 256 k-points, 2,048-point k-mesh for the density of states): 27 s on 16 vCPUs (Intel Xeon).", "Together these used 42 vCPU-minutes."]}}